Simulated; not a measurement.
{"formula": "Ca8In3", "space_group": "P-1", "property": "magnetic ground state among collinear orders", "method": {"name": "r²SCAN", "program": "our DFT code", "known_error": "On metals with no moment on V to Ni or in an f shell in our tests, it told rightly whether a magnet has a net moment or is an antiferromagnet in 4 of 7, gave moments to 7 of 18 that have no magnetic order, and made weak magnets' moments several times too large. Its competing phases and elements may have used one too. Put on one zero, their energies agreed within 0.13 meV per atom in nine of ten, but about one magnetic run in fifty ended in another state."}, "notes": ["The moments are spins alone, and a site's is that within a sphere whose radius is about 0.4 of its atom's shortest bond.", "A label such as Ca2 counts that element's sites, in the structure's order.", "The polarisation is averaged over about 0.1 eV.", "r²SCAN can give a metal moments that are too large, or that the real one lacks, and can choose the wrong order."], "caution": "Some of these results are doubtful; see the notes after them.", "structure": {"cell": {"a": 9.583, "b": 9.661, "c": 9.727, "alpha": 69.79, "beta": 79.03, "gamma": 60.31}, "sites": [["Ca", "2i", 0.0208, 0.0994, 0.6479], ["Ca", "2i", 0.0454, 0.6219, 0.1103], ["Ca", "2i", 0.1215, 0.652, 0.7004], ["Ca", "2i", 0.2964, 0.0018, 0.1115], ["Ca", "2i", 0.3309, 0.2023, 0.3504], ["Ca", "2i", 0.3329, 0.2083, 0.7039], ["Ca", "2i", 0.3477, 0.731, 0.893], ["Ca", "2i", 0.4004, 0.5615, 0.3287], ["In", "1a", 0, 0, 0], ["In", "1g", 0, 0.5, 0.5], ["In", "2i", 0.3365, 0.34, 0.9736], ["In", "2i", 0.336, 0.8376, 0.5]], "relaxed_in": "r²SCAN", "starting_structure": "a calculated one from the Materials Project"}, "values": {"magnetic_order": "ferromagnetic", "kind_of_order_is_decided_in_this_method": false, "net_moment_μB_per_formula_unit": 0.63, "magnetisation_T": 0.02, "site_moments_μB": {"Ca2": 0.03, "Ca3": 0.03, "Ca4": 0.03, "Ca6": 0.03, "Ca7": 0.03, "Ca8": 0.04, "In1": -0.1, "In3": -0.04}, "spin_polarisation_at_fermi_level_percent": 42, "list_of_orders": [{"order": "parallel spins", "energy_meV_per_magnetic_atom": 0}, {"order": "no moments", "energy_meV_per_magnetic_atom": 28}]}, "ground_state": {"method": "r²SCAN", "program": "our DFT code", "energy_above_hull_meV_per_atom": 0}, "notes_on_the_results": {"notes": ["By their coarse meshes of k-points, the list's energies can be several meV off.", "An estimate puts this formula's other structure higher. It rests on a stored DFT result in VASP's r²SCAN, shifted by a fit to the scale of our DFT code's r²SCAN. Only the shift depends on a structure that a learned potential relaxed.", "The magnetic order is undecided, since no order with opposed spins was tried. The values are for parallel spins.", "This is the lowest state found from two collinear starts. The list's distances and energies, per magnetic atom, are from rougher runs with fewer k-points, on the structure relaxed from parallel spins. With the full k-points, and relaxed only where that promised a gain, the best other state lies 22 meV per magnetic atom higher. Most of the moment lies outside the spheres of the atoms that count as magnetic, so these energies aren't couplings between those atoms' spins. The atoms that count as magnetic here are 1/6 of the In."]}}